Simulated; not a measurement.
{"formula": "Ca2La2Ru", "space_group": "P4/mmm", "property": "electric field gradients and quadrupole couplings", "method": {"name": "r²SCAN", "program": "dft", "known_error": "In our tests on 74 crystals, 83 quadrupole couplings of various elements lay typically 10% from the measured ones, and within 25% four times in five, though small ones can be far off."}, "notes": ["The gradients are for atoms at rest. Vzz is the tensor's principal value of largest size. A coupling is the size of eQVzz/h, for the isotope's tabulated quadrupole moment Q (Stone, IAEA, INDC(NDS)-0833, 2021). A site's number counts its element's sites in the structure's order."], "caution": "Some of these results are doubtful; see the notes after them.", "structure": {"cell": {"a": 5.454, "c": 5.995}, "sites": [["Ca", "1a", 0, 0, 0], ["Ca", "1c", 0.5, 0.5, 0], ["La", "2e", 0, 0.5, 0.5], ["Ru", "1b", 0, 0, 0.5]], "relaxed_in": "r²SCAN", "starting_structure": "a calculated one from the Alexandria database"}, "values": {"sites": {"Ca1": {"Vzz_1e21_V_per_m2": -5.33, "asymmetry": 0.0, "isotope": "43Ca", "quadrupole_coupling_size_MHz": 5.26, "highest_NQR_line_MHz": 1.13}, "Ca2": {"Vzz_1e21_V_per_m2": -0.99, "asymmetry": 0.0, "isotope": "43Ca", "quadrupole_coupling_size_MHz": 0.976, "highest_NQR_line_MHz": 0.209}, "La": {"Vzz_1e21_V_per_m2": 11.2, "asymmetry": 0.52, "Vzz_axis": "at right angles to c (towards a neighbouring Ru)", "isotope": "139La", "quadrupole_coupling_size_MHz": 55.8, "highest_NQR_line_MHz": 11.6}, "Ru": {"Vzz_1e21_V_per_m2": -10.8, "asymmetry": 0.0, "isotope": "101Ru", "quadrupole_coupling_size_MHz": 120, "highest_NQR_line_MHz": 36.1}}}, "ground_state": {"method": "r²SCAN", "program": "dft", "energy_above_hull_meV_per_atom": 49, "magnetic_order": "none"}, "notes_on_the_results": {"notes": ["At Ca1, Ca2 and Ru, a coarser mesh of k-points may change the gradient by up to a quarter, or by 0.04 × 10²¹ V/m² where it is small."]}, "run_times": {"this_property": ["r²SCAN single point with electric field gradients, 2 runs (5 atoms): 16 s (1,008 k-points) and 25 s (2,178 k-points) on 4 vCPUs (AMD EPYC)."]}}